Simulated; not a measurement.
{"formula": "LaMg2Rh", "space_group": "Cmcm", "property": "relaxed structure and formation energy", "method": {"name": "r²SCAN", "program": "dft", "known_error": "On alloys and other crystals with few anions or none in our tests, it missed measured formation enthalpies by 0.05 eV per atom and volumes by 1.5% on average. Its competing phases and elements may have used any of our builds. Put on one zero, their energies agreed within 0.13 meV per atom in nine of ten, but about one magnetic run in fifty ended in another state."}, "notes": ["A learned potential took the relaxation's first steps, and DFT finished it. No distortion of lower symmetry was looked for, except any that an order of spins or orbitals brings, so the crystal may be unstable against one.", "The hull is built from a list of measured and predicted phases of these elements, in the same method. Most of those were relaxed by a learned potential and then loosely by DFT, which in a few left the potential's cell as it was.", "In our tests the cohesive energies of 22 transition metals missed by 0.4 eV per atom on average, and a compound carries its elements' errors in proportion.", "The states at the Fermi level are averaged over about 0.1 eV.", "The formation energy is relative to double hcp La, hcp Mg and fcc Rh."], "caution": "Some of these results are doubtful; see the notes after them.", "structure": {"cell": {"a": 4.469, "b": 10.289, "c": 8.047}, "sites": [["La", "4c", 0, 0.0513, 0.25], ["Mg", "8f", 0, 0.3399, 0.0535], ["Rh", "4c", 0, 0.7993, 0.25]], "relaxed_in": "r²SCAN", "before_relaxation": {"source": "a calculated one from the Alexandria database", "space_group": "Cmcm", "cell": {"a": 4.221, "b": 10.341, "c": 8.467}, "sites": [["La", "4c", 0, 0.0632, 0.25], ["Mg", "8f", 0, 0.345, 0.0551], ["Rh", "4c", 0, 0.7754, 0.25]]}}, "values": {"formation_energy_eV_per_atom": -0.483, "energy_above_hull_meV_per_atom": 0, "cohesive_energy_eV_per_atom": 3.68, "band_gap_eV": 0.0, "states_at_fermi_level_per_eV_per_atom": 0.64, "unenhanced_sommerfeld_coefficient_mJ_per_K2_per_mol_of_atoms": 1.5, "density_g_per_cm3": 5.21, "volume_Å3_per_atom": 23.12, "magnetic_order": "none", "dimensions_of_bonding": 3, "is_polar": false, "nearest_neighbours_Å": {"La–Rh": 2.59, "Mg–Rh": 2.77}, "neighbours": {"La": "3 Rh (1 at 2.59 and 2 at 3.39 Å) and 10 Mg (2 at 3.36, 4 at 3.49 and 4 at 3.50 Å)", "Mg": "3 Rh (2 at 2.77 and 1 at 2.83 Å), 4 Mg (2 at 3.03, 1 at 3.16 and 1 at 3.40 Å) and 5 La (1 at 3.36, 2 at 3.49 and 2 at 3.50 Å)", "Rh": "3 La (1 at 2.59 and 2 at 3.39 Å) and 6 Mg (4 at 2.77 and 2 at 2.83 Å)"}, "lowest_mixture_of_other_formulas": [{"formula": "LaMg4Rh", "space_group": "Pmma", "share_of_atoms": 0.5, "formation_energy_eV_per_atom": -0.338, "structure_is_from": "Alexandria"}, {"formula": "LaMgRh", "space_group": "Pnma", "share_of_atoms": 0.5, "formation_energy_eV_per_atom": -0.62, "structure_is_from": "the Materials Project"}], "energy_above_that_mixture_meV_per_atom": -3}, "notes_on_the_results": {"notes": ["Another structure of this formula, one from Alexandria in space group P2_1/m, lies 5 meV per atom above the crystal, which counts as a tie, and has nearly the same volume.", "No lower state came from starting with parallel spins."]}, "run_times": {"relaxation_and_ground_state": ["The learned potential PET-MAD, first guess at the structure, which DFT may not use (8 atoms): 11 s on 4 vCPUs (AMD EPYC).", "r²SCAN single point, 5 runs (8 atoms): from 12 s (240 k-points, light settings) to 20 s (240 k-points, spin-polarised, light settings) on 4 vCPUs (AMD EPYC), summing to 85 s.", "r²SCAN relaxation (8 atoms, 240 k-points, 10 steps): 17 s on 16 vCPUs (AMD EPYC).", "r²SCAN single point with band energies (8 atoms, 240 k-points, bands at 222 k-points): 10 s on 16 vCPUs (AMD EPYC).", "Together these used 14 vCPU-minutes."]}}